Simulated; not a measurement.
{"formula": "NaOsAsO6", "space_group": "C2", "property": "orbital make-up of the electronic states", "method": {"name": "r²SCAN, with Löwdin's projections of the states", "program": "our DFT code", "known_error": "In our tests on 61 crystals, our DFT code and VASP agreed within 0.05 eV on a centre and 1 point on a share nine times in ten, but another choice of orbitals often changes a share by 10 to 60% of itself, and typically moves a centre by 0.1 eV, or by 0.3 for an early metal's d and 0.7 for a metal's p."}, "notes": ["Our DFT code projects the states on free atoms' orbitals, made orthogonal by Löwdin's method, and our own script averages over energy, so counts and shares are approximate.", "A shell's centre is the mean energy of the middle 80% of its filled states, over all its element's atoms, and its marks are the means around their 10% and 90% points. Its count includes its share of the bonds, so a formally empty shell has one too.", "What a shell has below the lowest energy that is counted, as in the 2s bands of N, O and F, is left out, so its count can be short.", "Energies are from the valence-band top, and states are counted down to −12 eV, or −17 for As 4s. A shell may have gaps between its marks, so its centre is a mean and needn't be a level. Weight in a distant band can pull a mark far out, and the centre too.", "The shares of the highest filled and the lowest empty state are means over any states that are degenerate with them. Those within 0.3 eV can differ, since a flatter band nearby can outweigh that state.", "The rest of the states lies in shells that aren't named, such as most elements' outer s, or in no orbital, as between the atoms. Most metals' empty p shells aren't projected on, so their neighbours' counts and shares take in part of that weight.", "These states are calculated without spin–orbit coupling, which would split Os 5d.", "The remaining notes are on the crystal's structure and ground state.", "With spin–orbit coupling a gap in r²SCAN is usually too narrow, so it needn't be nearer the real one than the gap without.", "The magnetic orders were compared without spin–orbit coupling, which is strong on Os, and can change which is lowest.", "r²SCAN can choose the wrong magnetic order, or give one to a crystal that really has none."], "caution": "The crystal's structure or ground state is in some doubt; see the notes after the results.", "structure": {"cell": {"a": 11.343, "b": 8.698, "c": 5.024, "beta": 115.81}, "sites": [["Na", "2a", 0, 0, 0], ["Na", "2b", 0, 0.4961, 0.5], ["Os", "4c", 0.2493, 0.8316, 0.7729], ["As", "4c", 0.2368, 0.1637, 0.7127], ["O", "4c", 0.145, 0.3082, 0.4553], ["O", "4c", 0.1451, 0.9994, 0.5142], ["O", "4c", 0.1475, 0.1806, 0.9398], ["O", "4c", 0.1493, 0.5007, 0.0484], ["O", "4c", 0.1497, 0.8028, 0.9761], ["O", "4c", 0.1535, 0.6849, 0.4669]], "relaxed_in": "r²SCAN", "starting_structure": "a calculated one from the Alexandria database"}, "values": {"filled_shells": {"Os 5d": {"electrons_per_atom": 5.0, "centre_eV": -5.09, "lower_mark_eV": -7.5, "upper_mark_eV": -0.4}, "As 4s": {"electrons_per_atom": 0.7, "centre_eV": -9.81, "lower_mark_eV": -10.5, "upper_mark_eV": -4.0}, "As 4p": {"electrons_per_atom": 1.1, "centre_eV": -6.35, "lower_mark_eV": -7.7, "upper_mark_eV": -3.3}, "O 2p": {"electrons_per_atom": 4.8, "centre_eV": -3.77, "lower_mark_eV": -7.2, "upper_mark_eV": -1.7}}, "shares_within_0.3_eV_of_the_valence_band_top_percent": {"O 2p": 53, "Os 5d": 42, "As 4s": 2, "As 4p": 1, "the rest": 2}, "shares_within_0.3_eV_of_the_conduction_band_bottom_percent": {"Os 5d": 52, "O 2p": 42, "As 4s": 2, "As 4p": 2, "the rest": 3}, "shares_of_the_highest_filled_state_percent": {"O 2p": 56, "Os 5d": 40, "As 4p": 1, "As 4s": 1, "the rest": 2}, "shares_of_the_lowest_empty_state_percent": {"Os 5d": 53, "O 2p": 39, "As 4p": 2, "As 4s": 1, "the rest": 4}}, "ground_state": {"method": "r²SCAN", "program": "our DFT code", "energy_above_hull_meV_per_atom": 50, "magnetic_order": "antiferromagnetic", "kind_of_order_is_decided_in_this_method": false}, "notes_on_the_results": {"notes": ["The remaining notes are on the crystal's structure and ground state.", "The crystal's relaxation began in space group P312 with 9 atoms in the primitive cell, and didn't keep that symmetry.", "The magnetic order is undecided, since the states that were compared may fill their orbitals differently.", "Against the structure on which the magnetic orders were first compared, the lowest one's relaxation shifts atoms by up to 0.18 Å.", "The ground state's band edges weren't searched for again with spin–orbit coupling, so its gap with that may be too wide.", "Without a U, the gap in r²SCAN of a compound with moments on an open d shell can be several times too narrow."]}, "run_times": {"this_property": ["Our DFT code, r²SCAN single point with density of states (36 atoms, 100 k-points, 567-point k-mesh for the density of states, spin-polarised): 7.0 min on 16 vCPUs (Intel Xeon)."]}}